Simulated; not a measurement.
{"formula": "C17H10AgF5N4O2", "space_group": "P-1", "property": "self-trapping of a carrier as a small polaron", "of": {"carrier": "electron"}, "method": {"name": "r²SCAN+rVV10 supercell at one k-point, searched from several distortions in PBEsol, with the carrier's self-interaction avoided by taking its energy from an orbital of the distorted, neutral cell and its forces from a run with a twentieth of it", "program": "VASP 6.6.1, with our DFT code for the permittivities", "known_error": "In 34 cases in oxides and halides, of which only three were free holes, it agreed with measurement on whether a carrier traps itself."}, "notes": ["A starting distortion around a single atom was calculated for Ag, and for no other element.", "Only a few of the crystal's bonds and sites were distorted, so a trap elsewhere isn't ruled out.", "The remaining notes are on the crystal's structure and ground state.", "r²SCAN+rVV10 puts Cu's and Ag's filled d levels too high, so such a compound's gap is typically 0.6 to 1.1 eV too narrow, and can close."], "values": {"trapping_energy_eV": 0.0}, "structure": {"cell": {"a": 5.419, "b": 10.325, "c": 14.999, "alpha": 73.44, "beta": 87.53, "gamma": 83.77}, "sites": [["Ag", "2i", 0.1696, 0.0417, 0.3881], ["C", "2i", 0.0252, 0.3615, 0.0094], ["C", "2i", 0.0862, 0.3774, 0.5635], ["C", "2i", 0.1164, 0.5436, 0.4143], ["C", "2i", 0.1485, 0.586, 0.9347], ["C", "2i", 0.1706, 0.446, 0.9452], ["C", "2i", 0.1985, 0.6913, 0.6297], ["C", "2i", 0.2061, 0.4204, 0.4769], ["C", "2i", 0.2249, 0.811, 0.8236], ["C", "2i", 0.2452, 0.7846, 0.1863], ["C", "2i", 0.2658, 0.8386, 0.2726], ["C", "2i", 0.3011, 0.6755, 0.8659], ["C", "2i", 0.3329, 0.884, 0.0961], ["C", "2i", 0.3813, 0.8855, 0.7575], ["C", "2i", 0.4024, 0.6062, 0.6146], ["C", "2i", 0.4236, 0.3395, 0.4525], ["C", "2i", 0.4633, 0.3718, 0.1621], ["C", "2i", 0.4715, 0.2004, 0.498], ["O", "2i", 0.08, 0.9152, 0.2852], ["O", "2i", 0.4632, 0.8029, 0.3149], ["N", "2i", 0.1585, 0.8212, 0.5805], ["N", "2i", 0.3246, 0.8751, 0.516], ["N", "2i", 0.3231, 0.298, 0.2274], ["N", "2i", 0.4028, 0.1686, 0.2685], ["H", "2i", 0.044, 0.2542, 0.0147], ["H", "2i", 0.0468, 0.8599, 0.8379], ["H", "2i", 0.0566, 0.6565, 0.6818], ["H", "2i", 0.157, 0.2856, 0.6151], ["H", "2i", 0.2029, 0.5757, 0.3463], ["H", "2i", 0.298, 0.4028, 0.9012], ["H", "2i", 0.3311, 0.9921, 0.7233], ["H", "2i", 0.3444, 0.1475, 0.5498], ["H", "2i", 0.3818, 0.4746, 0.1303], ["H", "2i", 0.4188, 0.4997, 0.6534], ["F", "2i", 0.0109, 0.7606, 0.173], ["F", "2i", 0.1768, 0.9978, 0.0734], ["F", "2i", 0.3426, 0.8285, 0.0251], ["F", "2i", 0.3918, 0.665, 0.1962], ["F", "2i", 0.4409, 0.0831, 0.8937]], "relaxed_in": "r²SCAN+rVV10", "starting_structure": "a measured one from the Crystallography Open Database"}, "ground_state": {"method": "r²SCAN+rVV10", "program": "our DFT code", "energy_above_hull_meV_per_atom": 345, "magnetic_order": "none"}, "notes_on_the_results": {"notes": ["The supercell has 156 atoms, and its images lie 10.8 Å apart. In that cell, at one mean-value k-point, away from Γ, VASP relaxed three starting distortions with PBEsol, in which none bound the electron, and then the likeliest of them with r²SCAN+rVV10. In r²SCAN+rVV10, at that k-point, the undistorted cell's lowest empty orbital is 57% on C and 38% on N, counting only what lies within spheres about the atoms, which would miss much of it if it is s-like.", "No self-trapped electron was found. From the likeliest starting structure it spread too far to count as localised in both functionals, even when the forces that it exerts on the atoms were artificially increased. So the trapping energy is given as 0. A large polaron, wider than the cell, isn't ruled out.", "The remaining notes are on the crystal's structure and ground state.", "Its volume ends 7% smaller than in the measured structure from which it began. The calculation leaves out thermal and zero-point expansion."]}, "run_times": {"this_property": ["Our DFT code, r²SCAN single point, 2 runs (78 atoms): 12 s (18 k-points) and 31 s (60 k-points) on 16 vCPUs (AMD EPYC).", "Our DFT code, r²SCAN single point with band energies, 2 runs (78 atoms, 18 k-points): 28 s (bands at 24 k-points) and 37 s (bands at 57 k-points) on 16 vCPUs.", "Our DFT code, r²SCAN DFPT Γ-point phonons, permittivity and Born charges with their ground state (78 atoms, 24 k-points, further k-points of its own for the field's response): 9.3 min on 16 vCPUs (AMD EPYC)."]}}